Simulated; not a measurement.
{"step": "Al(CH3)3Cl* → Al(CH3)3* + Cl*", "face": "Mo(111)", "about": "Part of a network of reactions for the thermal atomic layer deposition of Mo on itself. The slab was cut from the crystal at rev-vdW-DF2's lattice (a = 3.149 Å), and is 9.7 Å thick, with its lowest 50% of atoms held. In rev-vdW-DF2 its surface energy is 8% above that of the lowest face that was tried, (110). In rev-vdW-DF2's tests of this slab with Cl, CO and an adatom, a finer k-mesh than the energies' moved an energy of adsorption by up to 0.03 eV (1.5%), a wider cell (where the site was the same) by 0.010 eV (0.6%), and more held layers by 0.06 eV (3.7%), where the percentages are of those energies' mean size.", "method": "Plane-wave PAW DFT in our DFT code. rev-vdW-DF2 made the structures and vibrations, from starts that learned potentials proposed, and r²SCAN+rVV10, optB88-vdW and RPBE are single points on those structures. optB88-vdW is close kin to rev-vdW-DF2, so their agreement shows little, and RPBE has no dispersion, so it binds large fragments too weakly. A star marks what is adsorbed. Each fragment is alone in its cell on a clean face, where a film that grows is crowded and rough. Energies are electronic, with no zero-point energy unless they say so. The slab is Mo84, with its lowest 42 atoms held, in a cell of 1.20 nm² by 27.5 Å, with a dipole correction. Its k-mesh is 2×2 shifted for structures and 3×3 shifted for energies, which are extrapolated from a Gaussian smearing of 0.2 eV. Each energy had a search for lower electronic states. rev-vdW-DF2's also tested for a magnet, and the other methods have spin only where it found one. Wavenumbers are with the slab held still, so by the reduced mass the stretch of a bond to one of its atoms is too low, by up to about half where that atom is much the lighter. Reactants and products are each at their lowest found, and apart, from runs that aren't among those timed here. For a metal complex that any cycle doses, a whole silane, H2, O2, O3 and N2O, that is only among the forms in which it lands from the gas. Atoms count as bonded within 1.22 times the sum of their covalent radii plus 0.1 Å, and hollows of different stacking aren't told apart.", "search": "The learned potential PET-MAD began 18 scans and 40 guesses with the bonds half made, and refined the lowest, which it also tried at 24 other places. Another learned potential climbed from 32 copies of the lowest tops. DFT tried 2 of the lowest paths, and a lower one may exist. Moves between sites and conformers are taken to be faster than the step. One calculator jumped between all these structures, which is the likely cause of any warning on its trajectory's energy.", "known_errors": ["Against 15 barriers of small molecules on Ru, Rh, Ir and NiAl, derived from measurements (three are those of functionals that match molecular beams, one of them RPBE), the mean absolute error was 0.41 eV (46% of the mean size) in rev-vdW-DF2, 0.50 (55%) in r²SCAN+rVV10, 0.35 (39%) in optB88-vdW and 0.16 (18%) in RPBE. On average rev-vdW-DF2 put the 7 from the gas 0.56 eV (77%) too low, the 5 splittings on the surface 0.29 eV (31%) too low and the 3 recombinations 0.28 eV (22%) too high. In rev-vdW-DF2, 29 differences between them of over 0.2 eV (0.87 on average) were 58% off, and 86% had the right sign. So rev-vdW-DF2 missed our pass mark (0.2 eV and 25%, with differences under 50% off and 85% right in sign). RPBE met it. Trends between faces are barely tested. No measured case had a halogen, a precursor or a large ligand, or was on Mo or a silicide.", "In all 26 whole reactions that were checked against tabulated enthalpies (of metal halides, carbonyls and RuO₄), all four methods put the way from the gaseous precursor to the film too far uphill, by a mean 1.6 to 1.9 eV a molecule (47% to 57% of the mean size). Their spread doesn't show this error, and how it's shared among the steps is unknown.", "A random 162 steps were searched again on PET-MAD alone, about three times as hard and from another seed. In rev-vdW-DF2 its top was over 0.1 eV lower (about 14% of a typical barrier) in 24, and that much higher in 11. Only 10 of the lower ones were converged saddles that lead to the products, and those were at most 0.5 eV lower.", "As a test of the program alone, VASP made r²SCAN+rVV10 single points on the same structures for 1099 steps of smaller fragments without spin. Its barriers differed from our DFT code's by a mean 0.004 eV (0.6% of their mean size), and by at most 0.03."], "outcome": "On the lowest proposed path DFT found no saddle, and its start relaxed straight to the products. The top is no stationary point: DFT relaxed it with its reacting coordinates held where PET-MAD's path was highest, and with springs on any other bond within the adsorbate that was about to part.", "top_above_the_reactants_eV": {"r²SCAN+rVV10": 0.06, "optB88-vdW": 0.15, "RPBE": 0.2}, "reaction_energy_eV": {"rev-vdW-DF2": -1.6, "r²SCAN+rVV10": -1.85, "optB88-vdW": -1.48, "RPBE": -1.47, "range": "0.38 eV, 24% of their mean size (0.37 eV without RPBE)", "signs": "agree"}, "rates": {"about": "By transition-state theory, at kT/h over the highest in free energy of the top and the two sides, with no tunnelling, diffusion or count of equivalent paths. Where two fragments meet, a constant is per site, and is to be multiplied by both coverages. The adsorbate's atoms vibrate harmonically on a rigid slab, with imaginary modes and those under 50 cm⁻¹ raised to that, which understates the entropy of what is loosely bound.", "°C": [200, 300, 400], "forward": {"rev-vdW-DF2_zero_point_change_to_the_top_eV": -0.01, "rev-vdW-DF2_prefactor_over_the_top_at_300_°C_per_s": "1.0e+12", "log10_rate_constant_per_s": {"rev-vdW-DF2": [11.1, 11.2, 11.4], "r²SCAN+rVV10": [11.5, 11.6, 11.6], "optB88-vdW": [10.5, 10.8, 11.0], "RPBE": [10.0, 10.3, 10.6], "range": [1.5, 1.3, 1.0], "range_without_RPBE": [1.0, 0.8, 0.6]}}, "backward": {"rev-vdW-DF2_zero_point_change_to_the_top_eV": 0.0, "rev-vdW-DF2_prefactor_over_the_top_at_300_°C_per_s": "3.5e+12", "log10_rate_constant_per_s": {"rev-vdW-DF2": [-5.5, -2.4, -0.1], "r²SCAN+rVV10": [-7.8, -4.2, -1.7], "optB88-vdW": [-4.7, -1.7, 0.4], "RPBE": [-5.2, -2.1, 0.1], "range": [3.1, 2.5, 2.1], "range_without_RPBE": [3.1, 2.5, 2.1]}}}, "in_rev-vdW-DF2": {"apart": {"Al(CH3)3Cl*": "Al to 3 Mo; C to 1 Mo (×2); H to 1 Mo; Cl to 1 Mo", "Al(CH3)3*": "Al to 7 Mo; C to 1 Mo (×3)", "Cl*": "Cl to 3 Mo"}, "along_the_path": {"top": {"eV_against_the_top_on_the_structures_mesh": 0.0, "parting_Al1–Cl14_Å": 2.6, "bonded": "Al to 4 Mo; C to 1 Mo (×2); Cl to 2 Mo"}, "after": {"eV_against_the_top_on_the_structures_mesh": -1.56, "parting_Al1–Cl14_Å": 3.66, "bonded": "Al to 7 Mo; C to 1 Mo (×3); Cl to 2 Mo"}}, "at_the_top": {"bonds_to_the_slab_Å": {"Al1–Mo(s)": [2.81, 2.82, 2.82, 3.23], "C6–Mo(s)": [2.13], "C10–Mo(s)": [2.14], "Cl14–Mo(s)": [2.49, 2.67]}, "own_bonds_Å": {"Al1–C2": 1.99, "Al1–C6": 2.41, "Al1–C10": 2.41, "Al1–Cl14": 2.6}, "bader_charge_e": -0.76, "bader_charges_e": {"Al1": 1.72, "C2": -0.68, "C6": -0.6, "C10": -0.6, "Cl14": -0.69}, "work_function_eV": {"clean": 4.27, "with_it": 4.15}, "d_band_centre_of_the_bonded_atoms_when_clean_eV": -0.15, "largest_move_of_a_slab_atom_Å": 0.17, "wavenumbers_cm-1": "47i 75 99 114 134 164 174 178 186 188 202 238 241 259 268 378 381 542 546 577 591 613 647 710 1130 1130 1177 1331 1332 1362 1367 1409 1414 2673 2676 2874 2877 2909 2982 3019 3051 3053", "structure_Å": "Al1 0.00 0.00 1.68; C2 -0.67 -0.77 3.38; H3 -0.19 -0.23 4.22; H4 -1.76 -0.65 3.50; H5 -0.42 -1.83 3.50; C6 2.06 -1.11 2.26; H7 3.12 -0.85 1.96; H8 1.91 -0.63 3.23; H9 1.99 -2.21 2.39; C10 -1.37 1.90 2.26; H11 -2.46 1.69 2.40; H12 -0.87 1.81 3.23; H13 -1.25 2.98 1.95; Cl14 1.70 1.95 1.90; Mo(s) -0.58 -0.68 -1.42; Mo(s) 1.09 1.25 -0.60; Mo(s) -1.54 1.78 0.13; Mo(s) 1.98 -1.27 0.13; Mo(s) 2.80 3.22 0.06"}}, "notes": ["Another path has a saddle in rev-vdW-DF2, at +0.49 eV from this top."], "run_times": ["a search for a fragment's poses with the learned potential PET-MAD (98 atoms): 675 s on 16 vCPUs (Intel Xeon).", "a search for a step's saddles with the learned potential PET-MAD (98 atoms): 1,796 s on 16 vCPUs (Intel Xeon).", "rev-vdW-DF2 search for a saddle and its ends in our DFT code, with the learned potential PET-MAD choosing the steps, 2 runs (98 atoms): 232 to 4,613 s each on 16 vCPUs (AMD EPYC, Intel Xeon).", "rev-vdW-DF2 relaxation of a slab in our DFT code (84 atoms): 71 s on 16 vCPUs (Intel Xeon).", "rev-vdW-DF2 single point on a slab in our DFT code, with a search for lower electronic states, 3 runs (84 to 98 atoms): 73 to 700 s each on 16 vCPUs (AMD EPYC, Intel Xeon).", "r²SCAN+rVV10 single point on a slab in our DFT code, with a search for lower electronic states, 2 runs (84 to 98 atoms): 220 to 481 s each on 16 vCPUs (AMD EPYC).", "optB88-vdW single point on a slab in our DFT code, with a search for lower electronic states, 2 runs (84 to 98 atoms): 70 to 114 s each on 16 vCPUs (AMD EPYC).", "RPBE single point on a slab in our DFT code, with a search for lower electronic states, 2 runs (84 to 98 atoms): 80 to 90 s each on 16 vCPUs (AMD EPYC, Intel Xeon).", "searches for saddles and their ends with a learned potential, and not DFT (98 atoms): 23 s on one shared H100.", "rev-vdW-DF2 force constants of an adsorbate by finite differences in our DFT code, 3 runs (98 atoms): 757 to 2,873 s each on 16 vCPUs (AMD EPYC, Intel Xeon)."]}